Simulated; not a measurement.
{"formula": "KAlMo2O8", "space_group": "P-3m1", "property": "Seebeck coefficient against doping and temperature", "of": {"carriers": "electrons"}, "method": {"name": "Boltzmann equation at a constant relaxation time, on r²SCAN's bands with spin–orbit coupling", "program": "The DFT code and BoltzTraP2 26.3.1", "known_error": "In our only tests with gaps over 1 eV in r²SCAN, on three oxides and TiCoSb, whose gaps reach 2.2 eV, it fell short of all 14 measured coefficients, typically by a third."}, "notes": ["BoltzTraP2 interpolated the bands from 98 k-points that symmetry leaves distinct, and misses further points near the edges by about 1 meV.", "Each mass is that of one parabolic band with as many electrons and the same conductivity or Seebeck coefficient.", "The values without an axis are for grains of all orientations side by side.", "While one sign of carrier conducts, the coefficient depends on how the relaxation time changes with energy, and not on its length. The second set of values has scattering in proportion to the density of states, which in doped crystals missed measurements by more, nearly always falling short, and sometimes had the wrong sign.", "Doping only moves the Fermi level in the static crystal's bands, which is crude at 10²¹ per cm³. Phonon drag and polarons are left out, and whether the crystal can be so doped or so heated isn't calculated.", "The remaining notes are on the crystal's structure and ground state.", "In a wide-gap oxide of Ti, V, Nb, Ta, Mo or W, the gap in r²SCAN is typically 0 to 15% below the measured edge of absorption, by our tests."], "caution": "Some of these results are doubtful; see the notes after them.", "structure": {"cell": {"a": 5.554, "c": 7.024}, "sites": [["K", "1a", 0, 0, 0], ["Al", "1b", 0, 0, 0.5], ["Mo", "2d", "1/3", "2/3", 0.2618], ["O", "2d", "1/3", "2/3", 0.0166], ["O", "6i", 0.158, 0.842, 0.341]], "relaxed_in": "r²SCAN", "starting_structure": "a calculated one from the Materials Project"}, "values": {"net_doping_per_cm3": [1e+18, 1e+19, 1e+20, 1e+21], "seebeck_coefficient_microvolt_per_K": {"300 K": [-810, -612, -413, -216], "600 K": [-851, -653, -454, -254], "900 K": [-868, -669, -470, -270]}, "seebeck_coefficient_with_scattering_by_density_of_states_microvolt_per_K": {"300 K": [-774, -576, -380, -200], "600 K": [-849, -650, -452, -255], "900 K": [-871, -673, -474, -275]}, "seebeck_coefficient_by_axis_microvolt_per_K": {"a": {"300 K": [-819, -620, -422, -224], "600 K": [-854, -656, -457, -257], "900 K": [-868, -670, -471, -271]}, "c": {"300 K": [-777, -579, -380, -182], "600 K": [-835, -636, -438, -240], "900 K": [-863, -665, -466, -268]}}, "conductivity_over_relaxation_time_1e18_per_ohm_m_s": {"300 K": [0.0042, 0.042, 0.42, 4.1], "600 K": [0.0033, 0.033, 0.33, 3.2], "900 K": [0.0026, 0.026, 0.26, 2.5]}, "conductivity_over_relaxation_time_by_axis_1e18_per_ohm_m_s": {"a": {"300 K": [0.005, 0.05, 0.5, 4.9], "600 K": [0.0041, 0.041, 0.4, 3.9], "900 K": [0.0033, 0.033, 0.33, 3.2]}, "c": {"300 K": [0.0027, 0.027, 0.27, 2.4], "600 K": [0.0017, 0.017, 0.17, 1.6], "900 K": [0.0013, 0.013, 0.13, 1.2]}}, "fermi_level_above_the_conduction_band_bottom_eV": {"300 K": [-0.18, -0.12, -0.06, 0.0], "600 K": [-0.41, -0.29, -0.18, -0.05], "900 K": [-0.66, -0.48, -0.3, -0.12]}, "conductivity_mass_in_electron_masses": {"300 K": [6.6, 6.6, 6.7, 6.9], "600 K": [8.6, 8.6, 8.6, 8.9], "900 K": [11, 11, 11, 11]}, "seebeck_mass_in_electron_masses": {"300 K": [12, 12, 12, 11], "600 K": [8.0, 8.0, 7.9, 7.6], "900 K": [6.0, 6.0, 6.0, 5.8]}, "highest_power_factor_over_relaxation_time_1e10_W_per_m_K2_s": {"300 K": 19, "600 K": 20, "900 K": 18}, "doping_at_that_power_factor_per_cm3": {"300 K": 1e+21, "600 K": 1e+21, "900 K": 1e+21}, "seebeck_coefficient_at_that_power_factor_microvolt_per_K": {"300 K": -216, "600 K": -254, "900 K": -270}, "gap_of_these_bands_eV": 4.35}, "ground_state": {"method": "r²SCAN", "program": "dft", "energy_above_hull_meV_per_atom": 0, "magnetic_order": "none"}, "notes_on_the_results": {"notes": ["The electrons are so heavy that they may hop rather than move in bands, which the calculation assumes.", "The bands have a gap of 4.35 eV, against a gap of 4.36 eV without spin–orbit coupling.", "Within 0.3 eV of their bottom, the conduction bands have minima at Γ (one valley, shared by 2 bands) and at a point near k = (0.26, 0, 0.43) (6 valleys, 0.27 eV higher). Here k is in the reciprocal axes of the conventional cell. Valleys with a barrier of under 15 meV between them count as one.", "The highest power factor is sought among the dopings of 10¹⁷ to 10²¹ per cm³ that give the coefficient the carriers' own sign, and leave the Fermi level within 0.5 eV of the gap. At 300, 600 and 900 K it is still rising at one of those limits."]}, "run_times": {"this_property": ["r²SCAN+SOC single point with band energies, 2 runs (12 atoms, 4×4×4 k-mesh): 9 s (bands at 38 k-points) and 17 s (bands at 88 k-points) on 16 vCPUs (AMD EPYC).", "BoltzTraP2, band interpolation and Boltzmann transport (12 atoms, 12 bands, 98 irreducible k-points): 5 s on 4 vCPUs (AMD EPYC).", "BoltzTraP2, band interpolation and search for valleys (12 atoms, 12 bands, 98 irreducible k-points): 3 s on 4 vCPUs (AMD EPYC).", "Together these used 7.5 vCPU-minutes."]}}